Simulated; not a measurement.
{"formula": "Ag2VO2(AsO4)", "space_group": "P-1", "property": "point defect", "of": {"defect": "As vacancy"}, "method": {"name": "HSE06 supercell at one k-point, with the atoms held where r²SCAN left them after a search in PBEsol, and corrected for its size", "program": "VASP 6.6.1, with our DFT code for the band gap and the permittivities, and pydefect 0.10.1 for the correction"}, "notes": ["Charges from +1 to −5 were calculated, in a supercell of 100 atoms whose images lie 9.8 Å apart. There, at one mean-value k-point, away from Γ, VASP relaxed 57 defect structures with PBEsol, and then, with r²SCAN, the best at each charge that the defect held. A relaxation stops, often at its first step in the second functional, once it is predicted to gain under 4 meV more in the first or 8 meV in the second, and that gain is counted. One that runs out of steps may have up to 50 meV left. The size correction (after Kumagai and Oba) uses a static permittivity of 9 to 27 by axis.", "Each charge's spin was chosen at a k-point that splits degenerate levels, and in PBEsol unless another came close there, so a higher one may be the true one. Only the nearest neighbours are listed, so longer bonds may be left out.", "The remaining notes are on the crystal's structure and ground state.", "r²SCAN puts Cu's and Ag's filled d levels too high, so such a compound's gap is typically 0.8 to 1.5 eV too narrow, and can close."], "caution": "Some of these results are doubtful; see the notes after them.", "values": {"host_band_gap_eV": 2.91, "stable_charges": [1, 0, -1, -2, -4], "further_charges_may_be_stable": true, "transition_levels": [{"charges": "+1/0", "above_valence_band_eV": 0.22, "below_conduction_band_eV": 2.69}, {"charges": "0/-1", "above_valence_band_eV": 1.21, "below_conduction_band_eV": 1.7}, {"charges": "-1/-2", "above_valence_band_eV": 1.4, "below_conduction_band_eV": 1.5}, {"charges": "-2/-4", "above_valence_band_eV": 2.0, "below_conduction_band_eV": 0.91}]}, "structure": {"cell": {"a": 6.424, "b": 6.376, "c": 7.098, "alpha": 92.69, "beta": 115.85, "gamma": 89.47}, "sites": [["Ag", "2i", 0.1098, 0.3851, 0.2106], ["Ag", "2i", 0.3136, 0.5956, 0.6514], ["V", "2i", 0.1196, 0.08, 0.7296], ["As", "2i", 0.3461, 0.8504, 0.1906], ["O", "2i", 0.0022, 0.7952, 0.4999], ["O", "2i", 0.1653, 0.9966, 0.2579], ["O", "2i", 0.2103, 0.2685, 0.9083], ["O", "2i", 0.2259, 0.8114, 0.926], ["O", "2i", 0.3963, 0.6191, 0.3075], ["O", "2i", 0.4075, 0.0053, 0.7201]], "relaxed_in": "r²SCAN", "starting_structure": "a calculated one from the Materials Project"}, "ground_state": {"method": "r²SCAN", "program": "our DFT code", "energy_above_hull_meV_per_atom": 1, "magnetic_order": "none"}, "notes_on_the_results": {"notes": ["VASP then ran HSE06 on eight of the defect's structures and on the perfect cell, with the atoms held. Those are the states that were stable in r²SCAN or might become so, and the hybrid hasn't tested any other charge. The valence-band top is the perfect cell's highest level, moved by r²SCAN's step from its k-point to the true top, and the gap of 2.9 eV is HSE06's by our DFT code.", "As the Fermi level rises through the gap, the defect's charge goes from +1 to 0, then −1, then −2, then −4. (+1/0) lies 0.22 eV above the valence-band top and 2.69 eV below the conduction-band bottom. (0/−1) lies 1.21 eV above the valence-band top and 1.70 eV below the conduction-band bottom. (−1/−2) lies 1.40 eV above the valence-band top and 1.50 eV below the conduction-band bottom. (−2/−4) lies 2.00 eV above the valence-band top and 0.91 eV below the conduction-band bottom. It takes more than one electron at once (negative U), and there the charge −3 lies 0.71 eV higher.", "Counting from the valence-band top, the study from r²SCAN's energies, in the same gap, has (+1/0) at 0.79 eV; (0/−1) at 1.02 eV; (−1/−2) at 1.57 eV; (−2/−3) at 1.77 eV; (−3/−4) at 1.83 eV; (−4/−5) at 2.63 eV.", "At a charge of −4, with one unpaired electron and 73% of the atoms' spin on one O and one Ag, one Ag atom nearby moves 2.4 Å towards the site, and then has 4 O at 2.04 to 2.39 Å, while one other Ag atom moves 1.8 Å towards the site. At a charge of −2, with one unpaired electron and 87% of the atoms' spin on two O, one O atom nearby moves 1.0 Å, and then has 1 O at 1.32 Å, while 3 other O atoms move 0.5 to 0.8 Å. At a charge of −1, with two unpaired electrons and 79% of the atoms' spin on two O, one Ag atom nearby moves 1.0 Å towards the site, and then has 3 O at 2.16 to 2.43 Å, while one other Ag atom moves 0.7 Å, and two O have formed a bond of 1.27 Å. At a charge of 0, with one unpaired electron and 65% of the atoms' spin on two O, one O atom nearby moves 1.6 Å, into the empty site, and then has 2 O at 1.35 to 1.41 Å. At a charge of +1, one O atom nearby moves 1.9 Å, into the empty site, and then has 2 O at 1.36 Å.", "At a charge of −1, HSE06 leaves a force of 2.4 eV/Å, net of any in the perfect cell, on an atom, so that state might gain up to some tenths of an eV by relaxing.", "At a charge of −3 at least one starting structure didn't settle, or rearranged the whole cell, and is left out. At a charge of −3 or above, the vacancy's holes can bond the anions around it in many ways. So further starting structures brought those anions together, or moved one towards the empty site. The most promising new structures, if any, were also relaxed in r²SCAN, and count where it finds them clearly lower. A still lower one isn't ruled out.", "The study in r²SCAN has these doubts, which the hybrid hasn't tested. With the Fermi level at the valence-band top, V on As's site and a distant vacancy of V together cost 1.0 eV less, so there this vacancy may turn into such a pair.", "The charge −1 is stable by only 0.09 eV, which is within this method's error, so it may not be stable at all. In such a compound of V, HSE06's gap may be too wide as well as too narrow, and the levels' depths err with it.", "The remaining notes are on the crystal's structure and ground state.", "The crystal's relaxation moved far from the starting structure."], "on_the_method": {"known_error": "This sort of defect wasn't checked systematically, but donors' levels deeper than 0.1 eV were 0.3 eV from measured ones on average, and anion vacancies' 0.5 eV."}}, "run_times": {"this_property": ["Our DFT code, r²SCAN single point (20 atoms, 36 k-points): 11 s on 4 vCPUs (AMD EPYC).", "Our DFT code, HSE06 single point with band energies (20 atoms, 36 k-points, bands at 8 k-points): 3.4 min on 16 vCPUs (AMD EPYC).", "Our DFT code, r²SCAN single point with band energies (20 atoms, 72 k-points, bands at 4 k-points): 10 s on 16 vCPUs (AMD EPYC).", "Our DFT code, r²SCAN DFPT Γ-point phonons, permittivity and Born charges with their ground state (20 atoms, 72 k-points, further k-points of its own for the field's response): 2.2 min on 16 vCPUs (AMD EPYC).", "Our DFT code, r²SCAN DFPT Γ-point phonons with their ground state (20 atoms, 240 k-points): 4.2 min on 16 vCPUs (AMD EPYC).", "pydefect, finite-size charge corrections, 78 runs: 2 to 11 s each on 4 vCPUs (AMD EPYC), summing to 3.8 min.", "Its runs, timed or not, include those on the perfect crystal, and the semilocal search for the defect's structures."]}}